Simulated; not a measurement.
{"material": "amorphous Tm₀.₆Al₀.₄O₁.₅ on GaN", "family": "amorphous insulators on GaN and silicon carbide", "design": {"channel": "GaN", "host": "Tm", "guest": "Al", "share": 0.4, "nitrogen": 0}, "what": "one cell of amorphous Tm₀.₆Al₀.₄O₁.₅", "formula": "Al17Tm25O63", "method": "Quenched from the melt with the learned potential PET-MAD, which also gave the vibrations, and relaxed with its cell in r²SCAN (our DFT code). The gap with vibrations is from one snapshot, so its difference from the gap at rest is noisy. A gap is at Γ. It passes over one filled level for every 20 anions, and up to as many empty ones that are spread over fewer than ten atoms. The optical permittivity is from r²SCAN in VASP.", "check_against_measurements": {"summary": "Barriers for holes were compared with 18 photoemission values from three groups, mostly of simple oxides on GaN. A change of insulator within one group's values was 0.63 eV off, against 1.03 eV for predicting no change, but among the metal oxides alone it was hardly better than predicting no change. Barriers for electrons failed the same check (1.6 eV off, no better than no change), and oxynitrides, the interface's own dipole and the other properties are unchecked.", "properties": {"barrier for holes": {"bar": "missed, with an error in a change of 0.63 eV, where 0.5 was allowed and predicting no change gives 1.03", "least_change_taken_as_resolved": "0.65 eV"}}, "failed": {"barrier for electrons": "an error in a change of 1.63 eV, against a bar of 0.50 and 1.60 for predicting no change"}}, "known_limit": "Against 12 measured cases on GaN and SiC, ten of this method's conduction edges were within about 0.8 eV, as often high as low. MgO's was about 3 eV too low, and that of an oxide of Al and Ti 1.5 eV too high. So a change in the barrier for electrons between insulators was no better than predicting none. Where our DFT code holds a lanthanide's 4f shell in the core, it uses pslibrary's PAW files with an added f projector. That projector was set by agreement with VASP, so a repeat in VASP isn't wholly independent.", "caveats": ["The learned potential treated Tm as Lu. DFT has Tm with its 4f shell in the core, so the edges leave out any 4f levels.", "By our own rule, a cell is partly crystallised if its cations' strongest Bragg peak is over half a perfect crystal's. Glassy ones have 0.15 to 0.4 of it, and some lie between.", "The hybrid's gaps of these glasses can miss those of real films by about 2 eV either way. Silica's is 9.9 eV against a measured 8.9 (Afanas'ev and Stesmans, 2000), and MgO's barriers on GaN are 2.3 eV for holes and 0.1 for electrons, against a measured 1.2 and 2.8 (Supardan and colleagues, 2019)."], "quench_ps": 14.4, "partly_crystallised": false, "density_g_cm3": 6.872, "optical_permittivity_zz": 3.376, "gap_ev": {"r2scan": 4.161, "hse06": 5.184, "dielectric_dependent_pbe0": 6.348, "dielectric_dependent_pbe0_with_vibrations": 5.962}, "cations": {"Al": {"anions_around": 4.294, "median_bond_angstrom": 1.786}, "Tm": {"anions_around": 6.44, "median_bond_angstrom": 2.252}}, "largest_force_left_ev_angstrom": 0.025, "structure_from_learned_potential": {"lattice_angstrom": [[11.077, 0.0, 0.0], [0.0, 11.077, 0.0], [0.0, 0.0, 11.077]], "sites_fractional": [["Tm", 0.7603, 0.2761, 0.2568], ["O", 0.9389, 0.356, 0.146], ["Tm", 0.2812, 0.7123, 0.5929], ["Tm", 0.6837, 0.2646, 0.6914], ["Al", 0.8417, 0.5447, 0.7512], ["Tm", 0.996, 0.2817, 0.6638], ["O", 0.3606, 0.7784, 0.0297], ["Tm", 0.3979, 0.9723, 0.0578], ["Tm", 0.7404, 0.7796, 0.5304], ["O", 0.6363, 0.1516, 0.1783], ["Tm", 0.0769, 0.9414, 0.9058], ["O", 0.6692, 0.3843, 0.1045], ["O", 0.3062, 0.3767, 0.8223], ["O", 0.577, 0.4107, 0.3599], ["O", 0.0226, 0.7556, 0.8953], ["O", 0.0426, 0.9631, 0.3707], ["O", 0.3327, 0.9466, 0.5939], ["Al", 0.2106, 0.5952, 0.2938], ["O", 0.6495, 0.1097, 0.8266], ["O", 0.2261, 0.5997, 0.9177], ["Tm", 0.6247, 0.2167, 0.9927], ["Tm", 0.0054, 0.7925, 0.6586], ["O", 0.9113, 0.0348, 0.9063], ["Al", 0.0353, 0.8031, 0.3762], ["Al", 0.3055, 0.3146, 0.677], ["O", 0.2535, 0.0042, 0.9106], ["Tm", 0.6589, 0.7579, 0.995], ["O", 0.1047, 0.7134, 0.2612], ["O", 0.8434, 0.4642, 0.339], ["O", 0.9629, 0.5173, 0.8594], ["O", 0.7049, 0.8412, 0.8298], ["O", 0.8847, 0.5864, 0.1362], ["Tm", 0.5283, 0.5011, 0.8003], ["O", 0.5507, 0.3075, 0.8259], ["Al", 0.348, 0.7109, 0.8892], ["O", 0.8632, 0.9226, 0.591], ["Tm", 0.0496, 0.0641, 0.2079], ["Tm", 0.1671, 0.0211, 0.5153], ["Al", 0.9549, 0.4864, 0.2367], ["O", 0.2917, 0.1512, 0.4271], ["O", 0.387, 0.3485, 0.539], ["O", 0.3244, 0.1629, 0.7387], ["Al", 0.9531, 0.1862, 0.9312], ["Al", 0.486, 0.9963, 0.5813], ["O", 0.1139, 0.6391, 0.6876], ["Al", 0.4844, 0.1388, 0.7975], ["O", 0.8196, 0.2704, 0.9302], ["O", 0.0526, 0.9187, 0.093], ["Al", 0.0874, 0.6157, 0.8386], ["O", 0.5917, 0.9235, 0.0537], ["O", 0.2857, 0.7981, 0.7762], ["O", 0.8442, 0.4107, 0.6596], ["O", 0.6634, 0.6198, 0.452], ["Tm", 0.2428, 0.2021, 0.9231], ["Tm", 0.7381, 0.4484, 0.4926], ["O", 0.1237, 0.8026, 0.5077], ["O", 0.8875, 0.7477, 0.3867], ["O", 0.5076, 0.7138, 0.8517], ["Tm", 0.4943, 0.4479, 0.179], ["Tm", 0.8693, 0.0867, 0.4767], ["Tm", 0.7905, 0.0008, 0.7669], ["O", 0.2668, 0.0659, 0.1636], ["O", 0.8463, 0.6706, 0.6567], ["O", 0.2603, 0.5498, 0.4385], ["Tm", 0.9844, 0.7487, 0.0948], ["Al", 0.2961, 0.4618, 0.9532], ["O", 0.7204, 0.5462, 0.8609], ["O", 0.6592, 0.8431, 0.3453], ["O", 0.3919, 0.295, 0.265], ["O", 0.1111, 0.4707, 0.2563], ["O", 0.0604, 0.1851, 0.0503], ["Tm", 0.5024, 0.2283, 0.4324], ["O", 0.1187, 0.9582, 0.7078], ["Al", 0.4968, 0.8587, 0.3752], ["Al", 0.2902, 0.1747, 0.2691], ["O", 0.7244, 0.2415, 0.452], ["Al", 0.0984, 0.3214, 0.1414], ["O", 0.0665, 0.2179, 0.825], ["Al", 0.4259, 0.7183, 0.1618], ["O", 0.4582, 0.971, 0.7865], ["O", 0.404, 0.5831, 0.6719], ["O", 0.5903, 0.876, 0.618], ["Tm", 0.4735, 0.5402, 0.4968], ["O", 0.444, 0.4977, 0.9887], ["O", 0.2174, 0.3644, 0.0469], ["Tm", 0.7061, 0.9714, 0.2018], ["O", 0.4321, 0.7389, 0.4593], ["O", 0.141, 0.2396, 0.2712], ["O", 0.5338, 0.1455, 0.6247], ["O", 0.1647, 0.3513, 0.6123], ["Tm", 0.8228, 0.4488, 0.9988], ["O", 0.3463, 0.5912, 0.2125], ["O", 0.577, 0.6527, 0.155], ["Al", 0.5575, 0.8445, 0.7708], ["O", 0.6016, 0.4381, 0.6256], ["O", 0.0334, 0.1689, 0.5112], ["Al", 0.2912, 0.96, 0.7536], ["O", 0.8579, 0.0987, 0.2702], ["O", 0.4399, 0.1501, 0.9626], ["O", 0.4266, 0.8575, 0.235], ["Tm", 0.2156, 0.354, 0.4329], ["O", 0.84, 0.1564, 0.6608], ["O", 0.5072, 0.0133, 0.4237], ["Tm", 0.7418, 0.6687, 0.275], ["O", 0.8014, 0.8075, 0.1256]]}, "structure_after_r2scan": {"lattice_angstrom": [[10.912, -0.074, 0.047], [-0.074, 11.16, 0.151], [0.047, 0.151, 11.293]], "sites_fractional": [["Tm", 0.7596, 0.2727, 0.2497], ["O", 0.9306, 0.3552, 0.1476], ["Tm", 0.2872, 0.7244, 0.6055], ["Tm", 0.6821, 0.2681, 0.6907], ["Al", 0.8426, 0.5409, 0.7435], ["Tm", 0.9956, 0.2789, 0.6718], ["O", 0.3624, 0.7779, 0.0343], ["Tm", 0.3963, 0.9718, 0.0589], ["Tm", 0.7358, 0.7799, 0.5277], ["O", 0.6432, 0.1466, 0.1693], ["Tm", 0.07, 0.9412, 0.9034], ["O", 0.667, 0.3818, 0.1005], ["O", 0.3077, 0.3764, 0.824], ["O", 0.5751, 0.4122, 0.3601], ["O", 0.0241, 0.7523, 0.9069], ["O", 0.0507, 0.9654, 0.3716], ["O", 0.3343, 0.9481, 0.6017], ["Al", 0.209, 0.5878, 0.2933], ["O", 0.6514, 0.1125, 0.8275], ["O", 0.2274, 0.5981, 0.9192], ["Tm", 0.6238, 0.218, 0.9899], ["Tm", 0.0027, 0.7945, 0.6532], ["O", 0.9024, 0.0353, 0.9092], ["Al", 0.0407, 0.8051, 0.3786], ["Al", 0.3076, 0.3138, 0.6827], ["O", 0.2502, 0.0025, 0.9134], ["Tm", 0.6629, 0.763, 0.0007], ["O", 0.1078, 0.7129, 0.2681], ["O", 0.8392, 0.4824, 0.331], ["O", 0.9628, 0.516, 0.8524], ["O", 0.7051, 0.8425, 0.8327], ["O", 0.8814, 0.5877, 0.1231], ["Tm", 0.525, 0.4993, 0.7957], ["O", 0.5467, 0.3054, 0.8215], ["Al", 0.3482, 0.7124, 0.8982], ["O", 0.8601, 0.9258, 0.5867], ["Tm", 0.0547, 0.0628, 0.206], ["Tm", 0.1703, 0.0215, 0.5163], ["Al", 0.9492, 0.4888, 0.2252], ["O", 0.2944, 0.1498, 0.4206], ["O", 0.3838, 0.3403, 0.5407], ["O", 0.3248, 0.1616, 0.7437], ["Al", 0.9498, 0.1837, 0.9349], ["Al", 0.4902, 0.9958, 0.5812], ["O", 0.1161, 0.6495, 0.6945], ["Al", 0.4853, 0.1359, 0.799], ["O", 0.8211, 0.274, 0.9266], ["O", 0.0546, 0.9222, 0.0913], ["Al", 0.0868, 0.6196, 0.842], ["O", 0.5929, 0.9219, 0.0575], ["O", 0.2906, 0.8006, 0.7841], ["O", 0.8464, 0.4105, 0.6538], ["O", 0.6616, 0.6197, 0.4507], ["Tm", 0.2427, 0.2003, 0.9287], ["Tm", 0.737, 0.447, 0.4858], ["O", 0.1277, 0.8048, 0.5089], ["O", 0.8881, 0.7548, 0.3884], ["O", 0.5076, 0.7098, 0.8557], ["Tm", 0.495, 0.4509, 0.1777], ["Tm", 0.8728, 0.0927, 0.4748], ["Tm", 0.7885, 0.0031, 0.7644], ["O", 0.2673, 0.0732, 0.1602], ["O", 0.8434, 0.671, 0.6538], ["O", 0.2562, 0.5301, 0.4306], ["Tm", 0.9925, 0.7495, 0.1022], ["Al", 0.2963, 0.4595, 0.9519], ["O", 0.7186, 0.5342, 0.8488], ["O", 0.6567, 0.8429, 0.3453], ["O", 0.4027, 0.2908, 0.2582], ["O", 0.1071, 0.4737, 0.2377], ["O", 0.0533, 0.1892, 0.054], ["Tm", 0.5008, 0.2303, 0.4323], ["O", 0.1169, 0.9554, 0.7089], ["Al", 0.4932, 0.8605, 0.3747], ["Al", 0.2923, 0.1788, 0.2646], ["O", 0.7284, 0.2428, 0.4436], ["Al", 0.0949, 0.3244, 0.1424], ["O", 0.0669, 0.2063, 0.8288], ["Al", 0.427, 0.721, 0.1665], ["O", 0.4601, 0.9703, 0.7945], ["O", 0.4042, 0.5832, 0.6657], ["O", 0.5888, 0.8748, 0.6244], ["Tm", 0.4656, 0.5379, 0.4934], ["O", 0.4458, 0.4932, 0.9882], ["O", 0.2157, 0.3615, 0.0448], ["Tm", 0.7117, 0.9691, 0.2024], ["O", 0.4276, 0.7406, 0.4603], ["O", 0.1409, 0.2412, 0.2692], ["O", 0.5371, 0.1423, 0.6242], ["O", 0.1655, 0.3512, 0.6224], ["Tm", 0.8208, 0.4514, 0.9922], ["O", 0.3479, 0.5915, 0.2144], ["O", 0.5785, 0.6552, 0.1578], ["Al", 0.5558, 0.8429, 0.7758], ["O", 0.5988, 0.4361, 0.6208], ["O", 0.0429, 0.177, 0.5124], ["Al", 0.2924, 0.9622, 0.76], ["O", 0.8607, 0.0988, 0.2724], ["O", 0.4404, 0.1456, 0.9618], ["O", 0.4234, 0.8589, 0.2365], ["Tm", 0.2062, 0.3384, 0.4431], ["O", 0.8389, 0.1576, 0.6548], ["O", 0.508, 0.0113, 0.4264], ["Tm", 0.7436, 0.6691, 0.2778], ["O", 0.8056, 0.8098, 0.1306]]}, "run_times": ["r²SCAN and HSE06 on the channel's crystal in our DFT code (4 atoms): 11 s on 16 vCPUs (Intel Xeon).", "melt, quench and vibrations of the glass with PET-MAD, 6 runs (105 atoms): 1,740 to 2,199 s each on 4 vCPUs (AMD EPYC).", "r²SCAN relaxation of the glass in our DFT code, 6 runs (105 atoms): 150 to 764 s each on 16 vCPUs (Intel Xeon).", "levels of the glass in our DFT code, once with HSE06 and twice with dielectric-dependent PBE0, 6 runs (105 atoms): 295 to 700 s each on 16 vCPUs (Intel Xeon).", "melt and quench of the insulator on the channel with PET-MAD, 10 runs (287 atoms): 1,107 to 1,743 s each on 16 vCPUs (AMD EPYC, Intel Xeon).", "r²SCAN relaxation of the stack in our DFT code, 10 runs (377 atoms): 542 to 1,659 s each on 16 vCPUs (Intel Xeon)."]}